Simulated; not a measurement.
{"formula": "Tl2AgF6", "space_group": "P4_2/mnm", "property": "plasma frequency and Fermi velocity", "method": {"name": "r²SCAN", "program": "The DFT code and BoltzTraP2 26.3.1", "known_error": "In our tests on 28 metals, its plasma frequencies missed the measured ones by 13% in the median and were mostly too high, most of all in the magnets Fe and FeSn, at 1.7 and 2.6 times the measured."}, "notes": ["BoltzTraP2 interpolated the bands from 75 irreducible k-points. The sums over the Fermi surface are at 300 K, without spin–orbit coupling. The plasma frequency is Drude's, unscreened. All electrons are taken to have one mean free path λ, which isn't calculated. Correlations that make electrons heavier are left out."], "caution": "The crystal's structure or ground state is in some doubt; see the notes after the results.", "structure": {"cell": {"a": 5.289, "c": 10.939}, "sites": [["Tl", "4e", 0, 0, 0.3341], ["Ag", "2a", 0, 0, 0], ["F", "4f", 0.3127, 0.3127, 0], ["F", "8j", 0.2986, 0.2986, 0.3215]], "relaxed_in": "r²SCAN", "starting_structure": "a calculated one from the Alexandria database"}, "values": {"plasma_frequency_eV": 2.61, "rms_fermi_velocity_1e5_m_per_s": 5.61, "resistivity_times_mean_free_path_1e-16_ohm_m2": 40.8, "lowest_plasma_frequency_eV": 1.98, "highest_plasma_frequency_eV": 2.88, "resistivity_times_mean_free_path_along_best_axis_1e-16_ohm_m2": 33.7, "resistivity_times_mean_free_path_along_worst_axis_1e-16_ohm_m2": 70.6}, "ground_state": {"method": "r²SCAN", "program": "dft", "energy_above_hull_meV_per_atom": 82, "magnetic_order": "none"}, "notes_on_the_results": {"notes": ["The plasma frequency is 2.88 eV in the ab plane and 1.98 along c, with a root mean square of 2.61. On their own k-mesh, these sums have 0.14 states per eV and atom at the Fermi level.", "The resistivity times λ is 33.7 × 10⁻¹⁶ Ω m² in the ab plane and 70.6 along c, with a harmonic mean of 40.8.", "The remaining notes are on the crystal's structure and ground state.", "In our runs, under 1% of the halogen-rich crystals that began from a measured structure were metals without moments. So the real crystal may distort, split its valences or take moments, and have a gap, though HSE06 seldom opened one in such a metal's own structure."]}, "run_times": {"this_property": ["r²SCAN single point with band energies, 3 runs (18 atoms, 144 k-points): from 11 s (bands at 40 k-points) to 39 s (bands at 320 k-points) on 16 vCPUs (Intel Xeon), summing to 65 s.", "BoltzTraP2, band interpolation and Boltzmann transport, 2 runs (18 atoms, 2 bands): 2 s (75 irreducible k-points) and 3 s (40 irreducible k-points) on 4 vCPUs (Intel Xeon).", "Together these used 18 vCPU-minutes."]}}